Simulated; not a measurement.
{"formula": "Ga4SnS7", "space_group": "Pc", "property": "a U for most anions' p and metals' d shells, and the gap", "method": {"name": "ACBN0, starting from the crystal as relaxed in r²SCAN", "program": "Octopus 16.4; Quantum ESPRESSO 7.5", "run_in": "PBEsol+U by ACBN0", "as_run": ["Octopus calculated a U, less its J, for each shell below, from its own orbitals and occupations by ACBN0, self-consistently in PBEsol, without spin or spin–orbit coupling and with no atom moved."], "by_quantity": ["band gap: PBEsol with ACBN0's U's"], "in_general": "ACBN0 gives most anions' p shells and most metals' filled or filling d shells a U, from their Hartree–Fock energy, self-consistently in PBEsol without spin–orbit coupling. Its orbitals aren't orthogonalised, which can change gaps by 1 eV. A magnet starts from its ground state's order, and its orbitals' states aren't searched. On 67 crystals, four magnetic, our tests missed measured gaps by 0.5 eV on average, and by up to 2.4. Octopus calculates the U's and the bands, and Quantum ESPRESSO checks the gap with the same U's. Our own scripts read the gaps from them."}, "notes": ["Octopus calculated a U, less its J, for each shell below, from its own orbitals and occupations by ACBN0, self-consistently in PBEsol, without spin or spin–orbit coupling and with no atom moved.", "The band edges were sought on the k-mesh, and at the ground state's own edges and nearest valleys."], "structure": {"cell": {"a": 7.31, "b": 6.42, "c": 12.515, "beta": 106.36}, "sites": [["Ga", "2a", 0, 0.0605, 0], ["Ga", "2a", 0.2491, 0.4251, 0.508], ["Ga", "2a", 0.3703, 0.2469, 0.2424], ["Ga", "2a", 0.5044, 0.0726, 0.0022], ["Sn", "2a", 0.8489, 0.3677, 0.1984], ["S", "2a", 0.0916, 0.0642, 0.1915], ["S", "2a", 0.2163, 0.2435, 0.9294], ["S", "2a", 0.3629, 0.4198, 0.6924], ["S", "2a", 0.4771, 0.2628, 0.4367], ["S", "2a", 0.6029, 0.0608, 0.1935], ["S", "2a", 0.7325, 0.2586, 0.9565], ["S", "2a", 0.9626, 0.2702, 0.4358]], "relaxed_in": "r²SCAN", "starting_structure": "a measured one from the Crystallography Open Database"}, "values": {"band_gap_by_ACBN0_in_eV": 2.78, "mean_U_of_the_most_electronegative_anion's_p_shell_by_ACBN0_in_eV": 4.7}, "notes_on_the_results": {"notes": ["Hubbard U: Ga1 3d 19.87, Ga2 3d 19.87, Ga3 3d 19.87, Ga4 3d 19.83, Sn 4d 17.16, S1 3p 4.61, S2 3p 4.87, S3 3p 4.46, S4 3p 4.84, S5 3p 4.64, S6 3p 4.48 and S7 3p 4.66 eV. No other shell gets one. A state counts towards a U by its share on that shell, so the U is smaller, often by half, where the shell's band mixes with another.", "Band gap: those U's give 2.78 eV (Quantum ESPRESSO, which checks it, gives 2.79 eV). It is indirect, and the least direct one is 2.99 eV. In plain PBEsol, on the same structure, the gap is 2.19 eV."]}, "run_times": {"this_calculation": ["Octopus, PBEsol ACBN0 self-consistent DFT+U ground state with a second run without U (24 atoms, 16 k-points, 38×44×74 real-space grid): 84 min on 32 vCPUs (Intel Xeon)."]}}